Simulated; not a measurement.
{"formula": "LaNi2GaN", "space_group": "Cmcm", "property": "Bader charges", "method": {"name": "r²SCAN, with Bader's analysis of the density", "program": "our DFT code", "known_error": "In our tests on over 100 crystals, our DFT code's and VASP's mean charges of an element differed by 0.01 e in the median, and by about 0.3 e at most, in perchlorates, where our DFT code's match a calculation with all the electrons."}, "notes": ["A Bader charge is not an oxidation state: in a salt it's usually smaller, and in an alloy it also counts how the atoms share the space.", "Our own script averages the atoms' charges, and gives any maximum of the density on a bond between two like atoms of a non-metal or metalloid to those atoms.", "Electrons between the atoms, as in an electride, count as an atom's unless the density has a maximum there."], "values": {"mean_charges_e": {"La": 1.7, "Ni": -0.1, "Ga": -0.02, "N": -1.49}, "mean_basin_volumes_Å3": {"La": 19.0, "Ni": 13.7, "Ga": 15.2, "N": 12.1}}, "structure": {"cell": {"a": 3.743, "b": 11.289, "c": 6.973}, "sites": [["La", "4c", 0, 0.4576, 0.25], ["Ni", "8f", 0, 0.1634, 0.0557], ["Ga", "4c", 0, 0.7297, 0.25], ["N", "4a", 0, 0, 0]], "relaxed_in": "r²SCAN", "starting_structure": "a calculated one from the Alexandria database"}, "ground_state": {"method": "r²SCAN", "program": "our DFT code", "energy_above_hull_meV_per_atom": 113, "magnetic_order": "none"}, "run_times": {"this_property": ["Our DFT code, r²SCAN single point with Bader charges (10 atoms, 600 k-points): 45 s on 4 vCPUs (AMD EPYC)."]}}